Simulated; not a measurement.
{"formula": "Sc5PdPt4", "space_group": "P4/mmm", "property": "orbital make-up of the electronic states", "method": {"name": "r²SCAN, with Löwdin's projections of the states", "program": "our DFT code", "known_error": "In our tests on 61 crystals, our DFT code and VASP agreed within 0.05 eV on a centre and 1 point on a share nine times in ten, but another choice of orbitals often changes a share by 10 to 60% of itself, and typically moves a centre by 0.1 eV, or by 0.3 for an early metal's d and 0.7 for a metal's p."}, "notes": ["Our DFT code projects the states on free atoms' orbitals, made orthogonal by Löwdin's method, and our own script averages over energy, so counts and shares are approximate.", "A shell's centre is the mean energy of the middle 80% of its filled states, over all its element's atoms, and its marks are the means around their 10% and 90% points. Its count includes its share of the bonds, so a formally empty shell has one too.", "Energies are from the Fermi level, and states are counted down to −12 eV, or −17 for Sc 3d. A shell may have gaps between its marks, so its centre is a mean and needn't be a level. Weight in a distant band can pull a mark far out, and the centre too.", "Densities of states are of both spins, and are converged to about 5%, except beside narrow peaks and in dips. Those at the Fermi level are averaged over about 0.1 eV, so beside a steep edge they take in its tail.", "The rest of the states lies in shells that aren't named, such as most elements' outer s, or in no orbital, as between the atoms. Most metals' empty p shells aren't projected on, so their neighbours' counts and shares take in part of that weight.", "The d shell of Sc is wide enough to take in part of the neighbours' states, so its weight in the filled states and at the Fermi level can be too high.", "These states are calculated without spin–orbit coupling, which would split Pt 5d."], "structure": {"cell": {"a": 3.29, "c": 16.4}, "sites": [["Sc", "1a", 0, 0, 0], ["Sc", "2g", 0, 0, 0.1994], ["Sc", "2g", 0, 0, 0.3983], ["Pd", "1d", 0.5, 0.5, 0.5], ["Pt", "2h", 0.5, 0.5, 0.0997], ["Pt", "2h", 0.5, 0.5, 0.2995]], "relaxed_in": "r²SCAN", "starting_structure": "a calculated one from the Alexandria database"}, "values": {"filled_shells": {"Sc 3d": {"electrons_per_atom": 1.8, "centre_eV": -2.98, "lower_mark_eV": -5.2, "upper_mark_eV": -0.4}, "Pd 4d": {"electrons_per_atom": 9.3, "centre_eV": -3.59, "lower_mark_eV": -4.5, "upper_mark_eV": -2.4}, "Pt 5d": {"electrons_per_atom": 9.0, "centre_eV": -3.87, "lower_mark_eV": -5.0, "upper_mark_eV": -2.4}}, "states_at_the_fermi_level_per_eV_per_atom": 0.54, "mean_states_per_eV_per_atom_in_ranges_from_the_fermi_level": {"−1.5 to 0 eV": 0.43, "−0.3 to 0 eV": 0.51, "0 to 0.3 eV": 0.62, "0 to 1.5 eV": 1.07}, "shares_at_the_fermi_level_percent": {"Sc 3d": 49, "Pt 5d": 17, "Pd 4d": 4, "the rest": 30}, "states_at_the_fermi_level_per_eV_per_atom_of_its_element": {"Sc 3d": 0.53, "Pd 4d": 0.2, "Pt 5d": 0.23}}, "ground_state": {"method": "r²SCAN", "program": "our DFT code", "energy_above_hull_meV_per_atom": 16, "magnetic_order": "none"}, "notes_on_the_results": {"notes": ["Within 1.5 eV of the Fermi level the density of states, per eV and atom and averaged over about 0.1 eV, is highest (1.74) at +1.25 eV. Within 1.5 eV of the Fermi level it is lowest (0.33) at −1.10 eV."]}, "run_times": {"this_property": ["Our DFT code, r²SCAN single point with density of states (10 atoms, 363 k-points, 1,600-point k-mesh for the density of states): 18 s on 16 vCPUs (AMD EPYC)."]}}